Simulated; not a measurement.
{"formula": "ZnSe", "space_group": "F-43m", "property": "the gap and the moments in HISS, a hybrid with two range separations", "method": {"name": "a middle-range hybrid, starting from the crystal as relaxed in r²SCAN", "program": "dft", "run_in": "HISS", "in_general": "HISS has exact exchange only at middle range (Lucero et al., 2012). Spin–orbit coupling and zero-point motion are left out. Allowing for those, in our tests it usually beat HSE06 in main-group semiconductors above 1.5 eV (tetrahedral ones mostly within 0.3), copper and silver halides, and wide-gap ionic crystals, though there it stays too narrow. Narrower gaps were too wide, and transition-metal oxides' by up to 3 eV. The DFT code gives the levels and the moments, and our own scripts find the band edges among them.", "caveats": ["The authors of HISS fitted its three parameters partly to the band gaps of a small set of solids, and this crystal may have been among them."]}, "notes": ["The DFT code calculated the crystal as relaxed in r²SCAN, with no atom moved, in HISS, which has exact exchange only at middle range, on PBE: at most 36%, where two electrons are 0.8 Å apart, and none where they meet or are far apart."], "structure": {"cell": {"a": 5.666}, "sites": [["Zn", "4a", 0, 0, 0], ["Se", "4c", 0.25, 0.25, 0.25]], "relaxed_in": "r²SCAN", "starting_structure": "a measured one from the Crystallography Open Database"}, "values": {"band_gap_by_HISS_in_eV": 2.86, "excess_of_the_least_direct_gap_over_the_band_gap_by_HISS_in_eV": 0}, "notes_on_the_results": {"notes": ["Band gap (HISS): 2.86 eV, direct, at Γ. r²SCAN's own gap is 1.86 eV, and direct."]}, "run_times": {"this_calculation": ["HISS single point (2 atoms, 6×6×6 k-mesh): 10 s on 16 vCPUs (Intel Xeon)."]}}